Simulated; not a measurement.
{"formula": "FeS", "space_group": "Cmme", "property": "a calculation that gave no result", "of": {"calculation": "the infrared spectrum"}, "method": {"name": "the infrared spectrum, for the crystal as relaxed in r²SCAN+rVV10", "program": "dft"}, "notes": ["The remaining notes are on the crystal's structure and ground state.", "In square sheets of Fe in tetrahedra, r²SCAN gives moments that are too large, and often a gap. Real crystals with such sheets are mostly metals, with smaller moments or, as in FeSe and LiFeAs, no magnetic order.", "r²SCAN+rVV10 can choose the wrong magnetic order, or give one to a crystal that really has none."], "caution": "The crystal's structure or ground state is in some doubt; see the notes after the results.", "structure": {"cell": {"a": 5.303, "b": 5.51, "c": 5.025}, "sites": [["Fe", "4a", 0.25, 0, 0], ["S", "4g", 0, 0.25, 0.2506]], "relaxed_in": "r²SCAN+rVV10", "starting_structure": "a calculated one from the Open Quantum Materials Database"}, "ground_state": {"method": "r²SCAN+rVV10", "program": "dft", "energy_above_hull_meV_per_atom": 0, "magnetic_order": "antiferromagnetic"}, "notes_on_the_results": {"notes": ["The script that sets up and analyses its runs stopped with an error, which tells nothing about the crystal or the program.", "Perturbation theory here doesn't take r²SCAN+rVV10 with spin. So this calculation moves atoms for the vibrations and the Born charges, and takes the electronic permittivity from HSE06, or failing that from PBEsol.", "The remaining notes are on the crystal's structure and ground state.", "The crystal's relaxation moved far from the starting structure.", "The crystal's relaxation began in space group Cmce with 8 atoms in the primitive cell, and ended within 0.03 Å of the higher symmetry of space group Cmme."]}, "run_times": {"this_calculation": ["r²SCAN+rVV10 single point with Berry-phase polarisation, 6 runs (8 atoms, 7×7×7 k-mesh, spin-polarised): 5 to 41 s each on 16 vCPUs (Intel Xeon), summing to 2.3 min.", "HSE06 single point (8 atoms, 72 k-points, spin-polarised): 54 s on 16 vCPUs (Intel Xeon).", "r²SCAN+rVV10 finite-difference Γ-point phonons with their ground state (8 atoms, 245 k-points, spin-polarised): 2.3 min on 16 vCPUs (Intel Xeon).", "HSE06 DFPT permittivity and Born charges with their ground state, stopped by an error, 2 runs (8 atoms, 72 k-points, spin-polarised): 49 to 54 min each on 32 vCPUs (AMD EPYC).", "PBEsol+U single point, 3 runs (spin-polarised): from 9 s (16 atoms, 36 k-points) to 27 s (16 atoms, 144 k-points) on 4 vCPUs (Intel Xeon), summing to 48 s.", "PBEsol+U single point with band energies, 2 runs (8 atoms, 245 k-points, spin-polarised): 14 s (bands at 23 k-points) and 27 s (bands at 92 k-points) on 4 vCPUs (Intel Xeon).", "PBEsol+U DFPT permittivity and Born charges with their ground state (8 atoms, 144 k-points, 288-point k-mesh for the field's response in a reduced basis, 800-point k-mesh for the sum of the electric susceptibility, spin-polarised): 3.7 min on 16 vCPUs (Intel Xeon).", "PBEsol+U DFPT permittivity and Born charges with their ground state (8 atoms, 600 k-points, 600-point k-mesh for the field's response in a reduced basis, 960-point k-mesh for the sum of the electric susceptibility, spin-polarised): 5.3 min on 32 vCPUs (Intel Xeon).", "Together these used 60 vCPU-hours."]}}